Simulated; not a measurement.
{"formula": "La4Ni3Pb4", "space_group": "R3", "property": "plasma frequency and Fermi velocity", "method": {"name": "r²SCAN", "program": "The DFT code and BoltzTraP2 26.3.1", "known_error": "In our tests on 28 metals, its plasma frequencies missed the measured ones by 13% in the median and were mostly too high, most of all in the magnets Fe and FeSn, at 1.7 and 2.6 times the measured."}, "notes": ["BoltzTraP2 interpolated the bands from 368 irreducible k-points. The sums over the Fermi surface are at 300 K, without spin–orbit coupling. The plasma frequency is Drude's, unscreened. All electrons are taken to have one mean free path λ, which isn't calculated. Correlations that make electrons heavier are left out."], "structure": {"cell": {"a": 9.849, "c": 10.408}, "sites": [["La", "3a", 0, 0, 0], ["La", "9b", 0.0098, 0.7586, 0.5496], ["Ni", "9b", 0.0318, 0.1567, 0.742], ["Pb", "3a", 0, 0, 0.3278], ["Pb", "9b", 0.0633, 0.347, 0.9433]], "relaxed_in": "r²SCAN", "starting_structure": "a calculated one from the Materials Project"}, "values": {"plasma_frequency_eV": 1.63, "rms_fermi_velocity_1e5_m_per_s": 1.92, "resistivity_times_mean_free_path_1e-16_ohm_m2": 38.7, "lowest_plasma_frequency_eV": 1.59, "highest_plasma_frequency_eV": 1.72, "resistivity_times_mean_free_path_along_best_axis_1e-16_ohm_m2": 37.1, "resistivity_times_mean_free_path_along_worst_axis_1e-16_ohm_m2": 39.5}, "ground_state": {"method": "r²SCAN", "program": "dft", "energy_above_hull_meV_per_atom": 205, "magnetic_order": "none"}, "notes_on_the_results": {"notes": ["The plasma frequency is 1.59 eV in the ab plane and 1.72 along c, with a root mean square of 1.63. On their own k-mesh, these sums have 0.73 states per eV and atom at the Fermi level.", "The resistivity times λ is 39.5 × 10⁻¹⁶ Ω m² in the ab plane and 37.1 along c, with a harmonic mean of 38.7."]}, "run_times": {"this_property": ["r²SCAN single point with band energies, 5 runs (11 atoms, 160 k-points): from 19 s (bands at 50 k-points) to 78 s (bands at 368 k-points) on 16 vCPUs (AMD EPYC), summing to 4.2 min.", "BoltzTraP2, band interpolation and Boltzmann transport, 3 runs (11 atoms): from 3 s (5 bands, 50 irreducible k-points) to 3 s (6 bands, 368 irreducible k-points) on 4 vCPUs (AMD EPYC), summing to 9 s.", "Together these used 68 vCPU-minutes."]}}